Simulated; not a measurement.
{"formula": "Pd7Cu3", "space_group": "C2/m", "property": "relaxed structure and formation energy", "method": {"name": "r²SCAN", "program": "dft", "known_error": "On alloys and other crystals with few anions or none in our tests, it missed measured formation enthalpies by 0.05 eV per atom and volumes by 1.5% on average. Its competing phases and elements may have used any of our builds. Put on one zero, their energies agreed within 0.13 meV per atom in nine of ten, but about one magnetic run in fifty ended in another state."}, "notes": ["A learned potential took the relaxation's first steps, and DFT finished it. No distortion of lower symmetry was looked for, except any that an order of spins or orbitals brings, so the crystal may be unstable against one.", "The hull is built from a list of measured and predicted phases of these elements, in the same method. Most of those were relaxed by a learned potential and then loosely by DFT, which in a few left the potential's cell as it was.", "In our tests the cohesive energies of 22 transition metals missed by 0.4 eV per atom on average, and a compound carries its elements' errors in proportion.", "The states at the Fermi level are averaged over about 0.1 eV.", "A label such as Pd1 counts that element's sites, in the structure's order.", "The formation energy is relative to fcc Pd (ferromagnetic in r²SCAN, unlike the real metal; the moments lower that metal by about 10 meV per Pd atom) and fcc Cu.", "Our list of phases has no other structure of this formula, so none was compared."], "structure": {"cell": {"a": 13.875, "b": 3.81, "c": 5.402, "beta": 101.85}, "sites": [["Pd", "2a", 0, 0, 0], ["Pd", "4i", 0.2013, 0, 0.6082], ["Pd", "4i", 0.3962, 0, 0.1937], ["Pd", "4i", 0.4013, 0, 0.6959], ["Cu", "2c", 0, 0, 0.5], ["Cu", "4i", 0.2003, 0, 0.1005]], "relaxed_in": "r²SCAN", "before_relaxation": {"source": "a calculated one from the Alexandria database", "space_group": "C2/m", "cell": {"a": 14.046, "b": 3.844, "c": 5.501, "beta": 102.47}, "sites": [["Pd", "2a", 0, 0, 0], ["Pd", "4i", 0.2016, 0, 0.6078], ["Pd", "4i", 0.3964, 0, 0.1941], ["Pd", "4i", 0.4013, 0, 0.6961], ["Cu", "2c", 0, 0, 0.5], ["Cu", "4i", 0.2002, 0, 0.1002]]}}, "values": {"formation_energy_eV_per_atom": -0.065, "energy_above_hull_meV_per_atom": 9, "cohesive_energy_eV_per_atom": 4.1, "band_gap_eV": 0.0, "states_at_fermi_level_per_eV_per_atom": 0.99, "unenhanced_sommerfeld_coefficient_mJ_per_K2_per_mol_of_atoms": 2.33, "density_g_per_cm3": 11.12, "volume_Å3_per_atom": 13.97, "magnetic_order": "none", "dimensions_of_bonding": 3, "is_polar": false, "nearest_neighbours_Å": {"Pd–Cu": 2.66, "Pd–Pd": 2.68}, "neighbours": {"Pd1": "8 Pd (4 at 2.70 and 4 at 2.72 Å) and 4 Cu (2 at 2.70 and 2 at 2.72 Å) [cuboctahedron]", "Pd2": "5 Cu (3 at 2.66, 1 at 2.73 and 1 at 2.74 Å) and 7 Pd (2 at 2.68, 3 at 2.72 and 2 at 2.73 Å) [cuboctahedron]", "Pd3": "5 Cu (3 at 2.66 and 2 at 2.73 Å) and 7 Pd at 2.68 to 2.75 Å [cuboctahedron]", "Pd4": "4 Cu (2 at 2.69 and 2 at 2.73 Å) and 8 Pd (4 at 2.70, 3 at 2.72 and 1 at 2.75 Å) [cuboctahedron]", "Cu1": "12 Pd (4 at 2.69, 2 at 2.70 and 6 at 2.73 Å) [cuboctahedron]", "Cu2": "10 Pd at 2.66 to 2.74 Å and 2 Cu at 2.71 Å [cuboctahedron]"}, "lowest_mixture_of_other_formulas": [{"formula": "PdCu", "space_group": "Pm-3m", "share_of_atoms": 0.6, "formation_energy_eV_per_atom": -0.124, "structure_is_from": "the Materials Project"}, {"formula": "Pd", "share_of_atoms": 0.4}], "energy_above_that_mixture_meV_per_atom": 9}, "notes_on_the_results": {"notes": ["The relaxed crystal is itself among the listed phases, one from Alexandria.", "No lower state came from starting with parallel or opposed spins. The first, coarse run had moments, which died in the relaxation."]}, "run_times": {"relaxation_and_ground_state": ["The learned potential PET-MAD, first guess at the structure, which DFT may not use (10 atoms): 11 s on 4 vCPUs (AMD EPYC).", "r²SCAN single point, 2 runs (10 atoms): 19 s (240 k-points, light settings) and 32 s (72 k-points, spin-polarised) on 4 vCPUs (Intel Xeon).", "r²SCAN single point, 9 runs (10 atoms): from 7 s to 31 s (both of those: 240 k-points, spin-polarised, light settings) on 16 vCPUs, summing to 1.9 min.", "r²SCAN relaxation, 3 runs (10 atoms, 5 steps): from 20 s (280 k-points, spin-polarised) to 26 s (675 k-points) on 16 vCPUs, summing to 70 s.", "r²SCAN single point with band energies (10 atoms, 360 k-points, bands at 432 k-points): 12 s on 16 vCPUs (AMD EPYC).", "Together these used 57 vCPU-minutes."]}}